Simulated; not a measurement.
{"formula": "Na4YNp3Se8", "space_group": "R-3m", "property": "electric field gradients and quadrupole couplings", "method": {"name": "r²SCAN+rVV10", "program": "dft", "known_error": "In our tests on 74 crystals, none a known magnet or with a U, 83 quadrupole couplings lay typically 10% from the measured ones, but small ones can be far off, and in four salts with nearly degenerate d orbitals Fe's Mössbauer splittings were mostly 1.6 to 3 times too large."}, "notes": ["The gradients are for atoms at rest. Vzz is the tensor's principal value of largest size. A coupling is the size of eQVzz/h, for the isotope's tabulated quadrupole moment Q (Stone, IAEA, INDC(NDS)-0833, 2021). A site's number counts its element's sites in the structure's order.", "Spin–orbit coupling is left out, which can move the gradients at and beside Np. In our tests it moved some heavy elements' by next to nothing, and Bi's in Bi₂Se₃ by over half.", "The gradients are those of the magnetic state, whose order, uneven filling of the orbitals or slight distortion can give a site a gradient or an asymmetry that the structure's symmetry forbids. Where it makes a site's atoms differ, the largest is given. An NQR line leaves out the hyperfine field of that order, which would split it.", "The remaining notes are on the crystal's structure and ground state.", "A partly filled 5f shell has several states in r²SCAN, and a calculation can end in one that is up to 0.1 eV per atom above the lowest, with another gap and another ranking of the magnetic orders.", "The ground state's moments on neptunium are the spins alone, without the orbital moments that spin–orbit coupling brings. The real moments on neptunium, and their order, may be quite different, or they may vanish.", "r²SCAN puts the filled 5f levels of neptunium too high and the empty ones too low, so the real gap may be much wider than r²SCAN's.", "r²SCAN+rVV10 can choose the wrong magnetic order, or give one to a crystal that really has none."], "caution": "The crystal's structure or ground state is in some doubt; see the notes after the results.", "structure": {"cell": {"a": 8.428, "c": 20.504}, "sites": [["Na", "3a", 0, 0, 0], ["Na", "9e", 0.5, 0, 0], ["Y", "3b", 0, 0, 0.5], ["Np", "9d", 0.5, 0, 0.5], ["Se", "6c", 0, 0, 0.246], ["Se", "18h", 0.1635, 0.8365, 0.5788]], "relaxed_in": "r²SCAN+rVV10", "starting_structure": "a calculated one from the Alexandria database"}, "values": {"sites": {"Na1": {"Vzz_1e21_V_per_m2": 0.008, "asymmetry": 0.0, "Vzz_axis": "along c", "isotope": "23Na", "quadrupole_coupling_size_MHz": 0.019, "highest_NQR_line_MHz": 0.009}, "Na2": {"Vzz_1e21_V_per_m2": -0.076, "asymmetry": 0.16, "Vzz_axis": "at 45° to its shortest bond (to Se)", "isotope": "23Na", "quadrupole_coupling_size_MHz": 0.19, "highest_NQR_line_MHz": 0.095}, "Y": {"Vzz_1e21_V_per_m2": 0.69, "asymmetry": 0.0}, "Np": {"Vzz_1e21_V_per_m2": null}, "Se1": {"Vzz_1e21_V_per_m2": 0.77, "asymmetry": 0.0}, "Se2": {"Vzz_1e21_V_per_m2": 2.15, "asymmetry": 0.33}}}, "ground_state": {"method": "r²SCAN+rVV10", "program": "dft", "energy_above_hull_meV_per_atom": 1, "magnetic_order": "ferromagnetic", "kind_of_order_is_decided_in_this_method": false}, "notes_on_the_results": {"notes": ["In 10²¹ V/m², Vzz comes out as +10.3 (asymmetry 0.18) at Np. That isn't given as a value, since the f shell may be partly filled, and this calculation can't be relied on for which of its orbitals are filled.", "The remaining notes are on the crystal's structure and ground state.", "The magnetic order is undecided, since the lowest states are too close to rank with confidence.", "The gap depends on the order: in r²SCAN+rVV10 and on the same k-points, another state, with opposed spins and no net moment, has a gap that is 0.15 eV wider."]}, "run_times": {"this_property": ["r²SCAN+rVV10 single point with electric field gradients (16 atoms, 98 k-points, spin-polarised): 7.4 min on 16 vCPUs (Intel Xeon)."]}}